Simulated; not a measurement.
{"film": "amorphous In–Ga–Zn oxide (In:Ga:Zn = 2:1:2)", "defect": "an oxygen vacancy", "method": "Plane-wave PAW DFT in VASP 6.6.1, with the potentials In_d, Ga_d_GW, Zn, O and H, at 450 eV, in a periodic amorphous cell of about 72 metal atoms, made self-consistent at the one k-point (¼, ¼, ¼). Each run begins with a rough one in PBEsol, which in a charged cell gives a BRMIX warning, as it starts from neutral atoms. Every run is a single point at a structure that r²SCAN relaxed in our DFT code, in a cell that a learned potential had quenched. A defect's structure is a minimum from a search about one site. It needn't be the lowest there, nor its charge the stable one. The cell has one defect for about 100 O, and a uniform background cancels any charge. Its O are matched to the perfect film's by the least movement, which also names any vacant site, and a distance from the defect is from the nearest of that site and its H. r²SCAN and LAK are meta-GGAs, and HSE06 is a screened hybrid. A shift is a core electron's binding energy, as XPS sees it, less its element's mean in the perfect cell. An initial-state shift has no hole, and is that of the depth of r²SCAN's 1s level, for the metals too. A shift with the hole comes from the cost in total energy of taking an electron from one atom's O 1s, In 3d, Ga 2p or Zn 2p shell and out of the cell, while the valence electrons relax, without spin, and the atoms and the other core electrons are held. That cost less the 1s level's depth is set against its mean over eight O, or two atoms of that metal, drawn at random from the perfect cell, and the difference is added to the initial-state shift. A defect's cell is aligned with the perfect one on the levels of the half of the atoms that lie furthest from the defect. The atoms described are any hydroxyl's O, the nearest metal to any H on metal and, where electrons are trapped, the nearby metal or pair of metals whose spheres gain most s electrons in r²SCAN. Beside an H, those must also match the metals that hold the electrons in our DFT code. If that leaves no O or no metal, the most changed one is added, which is that within 4 Å whose 1s level the defect moves most, up or down. In, Ga and Zn count as bonded to O within 2.65, 2.35 and 2.5 Å, and to H within 2.45, 2.2 and 2.25, and H to O within 1.3.", "film's_making": "The film is modelled by 7 cubic, periodic and stoichiometric cells of 161 atoms, with no surface and no hydrogen of their own. A learned potential cooled each from a melt, at 10 K/ps from 1,900 to 700 K, at no pressure. 1 more of this film's cells was dropped for beginning to crystallise. r²SCAN relaxed the cells to zero pressure, though a cube keeps a shear stress of about 1 GPa, and aged them: it put a vacancy (neutral, and +2) or a proton at each O, or a hydride beside each metal atom, relaxed, undid that and relaxed again, and kept any form that was over 0.04 eV lower with no O–O or metal–metal bond. A wider search can still find lower ones. A sputtered or ALD film isn't made so, and its structure may differ.", "known_errors": "An initial-state shift can have the wrong sign beside a defect: in our first 450 or so defects, r²SCAN's hole added 0.4 to 1.0 eV at a hydroxyl, and took 0.3 to 1.0 eV from a metal with trapped electrons, 0.2 ± 0.1 from a hydride's metal and 0.1 ± 0.2 from an O beside a vacancy. Beside a charged defect that was alone, with no free carriers, the shifts would be roughly 0.2 eV higher for each positive charge and lower for each negative one, which can be 100% of them, and that isn't added. The few drawn atoms leave the zero of the shifts with a hole unsure by about 0.04 eV, or 8% of a shift of 0.5 eV. In five defects' cells, a cutoff of 600 eV or four k-points moved r²SCAN's shifts by at most 0.01 eV, or 2% of their mean size. Between gases, such shifts were within about 5% of those of PySCF with all electrons, though each metal had only two or three gases. No larger cell was tried, and no second code has repeated a film.", "lab_check": "Against hydroxyls' measured O 1s shifts in eight crystalline hydroxides and oxyhydroxides, r²SCAN's were 14% (0.16 eV) off on average, mostly too small, which passes our bar of 25%. LAK's and HSE06's were 12% off. In amorphous InGaZnO₄, ZnGa₂O₄ and ZnAl₂O₄, seven separations of O 1s from a metal's line, less the same in that metal's own oxide, were 92% (0.23 eV) off in r²SCAN, which misses that bar, though the sources themselves scatter by 0.1 to 0.3 eV. The shifts of metal–metal bonds in GaSe and InSe had the right sign and were 33% too small, but are too few for a test. No shift at a vacancy or a hydride was checked.", "series": "XPS shifts: oxygen vacancies in amorphous In–Ga–Zn oxide (In:Ga:Zn = 2:1:2)", "cell": {"name": "cell 4, site 157", "atoms_with_no_defect": "In28 Ga14 Zn28 O91", "side_Å": 12.72, "film's_density_g/cm³": 6.03}, "charge": "0", "metals_about_the_vacant_site_in_the_perfect_film": "InGa2", "atoms_within_4_Å_of_the_defect_or_described_below,_by_their_numbers_in_this_cell,_xyz_in_Å": "the vacant site: 0.00 0.00 0.00; Ga 29: 0.23 -0.20 1.21; In 21: -1.55 -0.90 -0.74; Ga 35: 0.74 1.34 -1.48; O 134: 2.10 0.23 -0.95; O 106: -0.70 0.48 -2.28; O 149: 1.34 -1.66 1.62; O 102: 0.46 2.67 -0.14; O 87: 0.86 1.09 2.45; O 124: -1.02 -0.86 2.57; O 133: -1.27 -2.72 0.38; O 73: -0.66 -2.25 -2.20; Ga 41: 0.17 2.72 1.94; O 130: -3.30 -0.04 0.68; Zn 50: 2.64 -1.56 -1.47; Zn 67: -2.88 1.97 0.37; O 113: -1.69 2.58 1.77; Zn 53: -0.08 -3.07 1.98; Ga 36: -2.79 -0.53 2.44; O 123: -2.33 2.59 -1.44; O 76: -3.27 -0.35 -1.99; Ga 32: 3.13 -1.80 1.55; Ga 39: -2.39 1.14 -2.94", "about_this_form": ["In r²SCAN this form's highest filled level lies over the conduction edge or within 0.3 eV of it, so in a larger cell the band may take its electrons."], "atoms": [{"line": "O 1s of atom 149", "is": "the most changed O within 4 Å", "neighbours_(and_how_many_O_each_metal_has)": "Ga at 1.79 Å (4 O), Ga at 1.88 Å (3 O), Zn at 2.03 Å (6 O)", "from_the_defect_Å": 2.68, "in_the_perfect_film": "Ga at 1.84 Å (5 O), Ga at 1.85 Å (4 O), Zn at 2.12 Å (5 O), Zn at 2.29 Å (5 O)", "moved_from_there_Å": 0.45, "initial-state_shift_in_r²SCAN_eV": -0.13, "of_which_the_change_from_the_perfect_film_eV": -0.53, "shift_with_the_hole_eV": {"r²SCAN": 0.06, "LAK": 0.05, "HSE06": 0.02}}, {"line": "Ga 2p of atom 29", "is": "a metal with a share of the trapped electrons", "neighbours": "O at 1.88, 1.90 and 1.96 Å; nearest metal In at 2.73 Å", "from_the_defect_Å": 1.24, "in_the_perfect_film": "O at 1.78, 1.84, 1.85 and 1.86 Å; nearest metal Zn at 2.81 Å", "moved_from_there_Å": 0.57, "s_electrons_gained_in_r²SCAN": 0.11, "initial-state_shift_in_r²SCAN_eV": -0.24, "of_which_the_change_from_the_perfect_film_eV": 0.02, "shift_with_the_hole_eV": {"r²SCAN": -0.92, "LAK": -0.96, "HSE06": -1.0}}, {"line": "In 3d of atom 21", "is": "a metal with a share of the trapped electrons", "neighbours": "O at 2.15, 2.18, 2.19, 2.24 and 2.41 Å; nearest metal Ga at 2.73 Å", "from_the_defect_Å": 1.94, "in_the_perfect_film": "O at 2.14, 2.15, 2.15, 2.18, 2.23 and 2.27 Å; nearest metal Ga at 3.11 Å", "moved_from_there_Å": 0.2, "s_electrons_gained_in_r²SCAN": 0.08, "initial-state_shift_in_r²SCAN_eV": -0.09, "of_which_the_change_from_the_perfect_film_eV": 0.3, "shift_with_the_hole_eV": {"r²SCAN": -0.57, "LAK": -0.58, "HSE06": -0.7}}], "other_atoms_within_4_Å": {"columns": "the atom (and its neighbours), its distance from the defect in Å, its initial-state shift in r²SCAN, and the change in that from the perfect film, in eV", "rows": ["Ga 35 (4 O, was 5 O) 2.12 0.05 0.39", "O 134 (InGaZn, was In2GaZn) 2.32 -0.16 0.00", "O 106 (In2Ga2) 2.43 -0.10 0.39", "O 102 (In2Ga2) 2.71 0.34 0.23", "O 87 (Ga2Zn, was InGa2) 2.82 -0.30 -0.32", "O 124 (Ga2Zn2, was Ga2Zn) 2.89 -0.20 -0.30", "O 133 (In3Zn) 3.02 -0.48 -0.16", "O 73 (In3) 3.22 -0.70 -0.13", "Ga 41 (5 O) 3.35 -0.06 0.02", "O 130 (InGaZn3) 3.37 0.07 0.05", "Zn 50 (4 O) 3.40 0.14 -0.09", "Zn 67 (4 O) 3.50 0.10 0.23", "O 113 (GaZn2) 3.55 -0.16 0.03", "Zn 53 (6 O, was 5 O) 3.66 -0.29 -0.40", "Ga 36 (4 O) 3.74 0.03 -0.04", "O 123 (In2GaZn) 3.77 0.12 0.02", "O 76 (In2GaZn) 3.84 -0.34 0.09", "Ga 32 (4 O, was 5 O) 3.93 0.05 -0.22", "Ga 39 (6 O) 3.96 -0.01 0.09"]}, "initial-state_shifts_in_r²SCAN_of_the_cell's_90_O": {"mean_change_from_the_perfect_film_of_the_12_within_4_Å_eV": -0.05, "greatest_eV": {"here": 0.82, "at_the_same_sites_in_the_perfect_film": 0.84}, "number_over_+0.8_eV": {"here": 1, "at_the_same_sites_in_the_perfect_film": 3}}, "mean_seconds_for_one_hole_on_16_vCPUs,_with_the_last_two_starting_from_r²SCAN's_orbitals": {"the start in PBEsol": 236, "r²SCAN": 386, "LAK": 586, "HSE06": 2919}, "run_times": ["r²SCAN ground state, with core levels and field gradients, in VASP, 2 runs (160 to 161 atoms): 646 to 863 s each on 16 vCPUs (Intel Xeon).", "single points with a core hole in r²SCAN, then LAK, then HSE06, in VASP, 3 runs (160 atoms): 3,099 to 5,012 s each on 16 vCPUs (AMD EPYC).", "LAK ground state, with core levels and field gradients, in VASP (160 atoms): 598 s on 16 vCPUs (Intel Xeon).", "HSE06 ground state, with core levels and field gradients, in VASP (160 atoms): 4,072 s on 16 vCPUs (AMD EPYC)."]}